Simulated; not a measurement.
{"title": "On MgF₂(110), SiBr₄ hands one Br to one Mg atom, and leaves with one of the surface's halogen atoms", "sort": "barrier of a ligand exchange", "process": "A model of a step in thermal atomic layer etching. Materials and reagents are varied systematically, so this pair needn't be a known or workable etch.", "equation": "F* + SiBr₄ → Br* + SiFBr₃", "notation": "A star marks what is bound to the surface. Each gas is the one written molecule, though some would condense or form dimers, as those of Al and Ga do strongly.", "surface": "MgF₂(110). The reacting atom is one of the top Mg atoms, chosen for its low coordination. It starts with 5 F as neighbours, of which no F is terminal. Only paths that hand the ligand to that atom were searched.", "series": [{"series": "On fluorides and fluorinated surfaces, SiBr₄ hands one Br to a metal atom, and leaves with one of the surface's halogen atoms", "what_changes": "the surface", "here": "MgF₂(110)"}, {"series": "On the (110) face of a rutile difluoride, SiBr₄ hands one Br to a metal atom, and leaves with one of the surface's halogen atoms", "what_changes": "the compound", "here": "MgF₂"}, {"series": "On MgF₂(110), a reagent hands one Br to one Mg atom, and leaves with one of the surface's halogen atoms", "what_changes": "the reagent", "here": "SiBr₄"}, {"series": "On MgF₂(110), SiL₄ hands one L to one Mg atom, and leaves with one of the surface's halogen atoms", "what_changes": "the ligand L", "here": "Br"}], "method": {"slab": "The slab was cut from the crystal, at r²SCAN+rVV10's lattice, as a stoichiometric and nonpolar one whose ending the learned potential PET-MAD chose. Both its sides were relaxed in r²SCAN+rVV10 before its lowest atoms were held. For this record DFT relaxed all but the 40 held atoms of the slab's 144 (Mg₄₈F₉₆), in a periodic cell of 13.02 by 13.78 Å at 62° (1.58 nm²) that is 27.5 Å high.", "dft": "Plane-wave PAW DFT, with a cutoff of 570 eV (around which the plane waves fade out), the Γ point alone, Gaussian smearing of 0.02 eV and a dipole correction. Each gas is one molecule in a box, at the same cutoff. Structures were converged on r²SCAN+rVV10's own forces, to 0.03 eV/Å unless a doubt says otherwise, by our optimiser, in which a learned potential only chooses the next point. Each energy is then a single point with a search for lower electronic states, magnetic ones included. The values in HSE06-D3(BJ), rev-vdW-DF2, RPBE and ωB97M-V are such single points on r²SCAN+rVV10's structures, and not those methods' own minima or saddles. RPBE has no dispersion term, so can put a state that dispersion binds, as it does a large adsorbed molecule, far too high.", "search": "Paths were searched with the potential PET-MAD (PET-MAD-S 1.6, learned from r²SCAN without spin), with D3(BJ) added. From 64 choices of reacting atoms it relaxed 193 poses with the bonds half made, tried to climb from 32 of them to saddles, and drove the bonds from 20 other starts, and found 26 paths, repeats included. The choices were of these sorts: Si goes to a bridging F that isn't bonded to that Mg atom; Si goes to a bridging F of the same Mg atom. 3 of the lowest paths were then tried in DFT. The record gives one that runs downhill from the gas if there is one, and otherwise the lowest, preferring those without side reactions. Each saddle has a negative curvature in DFT, and was followed down on both sides. A lower path, or another reaction altogether, may exist. Any barrier between the gas and the path's start wasn't searched for in DFT. Where a path's products lie above its saddle, it was ranked mostly by their energy in the potential. The potential also searched for deeper bound states, from about 30 starts in which the ligand had already passed.", "zero_point_terms": "They are harmonic, from the vibrations of 6 atoms at and around the reacting bonds, with all the others held. None is given for a value whose free molecule isn't wholly among those atoms.", "warnings": "The optimiser's points go through the program's interface for dynamics, which can warn of a trajectory's energy whenever the search jumps to an unrelated structure. A real change of electronic state at a given structure shows against its single point, and is then listed as a doubt."}, "known_errors": ["This sort missed our check against the temperatures at which chlorosilanes begin to exchange Cl for F on fluoride powders, which tests only an order. Over 14 cases, the path's highest point over the free reagent in r²SCAN+rVV10 put 16 of 22 like pairs (73%) in the measured order, where the mark was 75% and chance gives 50%. No other reagent or sort of surface was tested. Si(CH₃)₄, which doesn't react, lay above SiCl₄ on 5 of the 5 fluorides that have both values, where the mark was 5 of 6. No single step's measured barrier was found.", "A search with twice the effort and another seed led DFT to a highest saddle or a product over 0.1 eV lower in 8 of 28 repeated cases (by up to 1.19 eV), and to another sort of outcome in 3. On bare oxides alone, it found a lower one in 4 of 7. A finer k-mesh changed 14 cases' energies by 0.003 eV on average (0.4% of their mean size), and by at most 0.01.", "Molecules and crystals passed our check of the changes between like cases, against measured or tabulated enthalpies, which include the vibrations that these energies lack. r²SCAN+rVV10's mean errors, with their shares of the enthalpies' mean size, were 0.17 eV (5%) for 19 sublimations of halides, 0.10 eV (9%) for 13 gaseous dimers and adducts, 0.31 eV (33%) for 9 gas reactions that each exchange two to four F for Cl (half of it from InF₃ alone) and 0.33 eV (35%) for 4 reactions that form gaseous acetylacetonates. In the first two groups its values mostly lie above the enthalpies. On r²SCAN+rVV10's structures the four shares were 4, 8, 50 and 52% in HSE06-D3(BJ); 11, 10, 39 and 46% in rev-vdW-DF2; 43, 42, 41 and 53% in RPBE; 4, 5, 35 and 24% in ωB97M-V.", "Energies are electronic ones, extrapolated to no smearing, with no zero-point, thermal or entropy terms and no spin–orbit coupling. They hold for this slab and coverage, and the slab's size wasn't varied for this case."], "reacting_bonds": {"site_and_mechanism": "Si goes to a bridging F that isn't bonded to that Mg atom", "bonds_to_form": ["Br148–Mg47", "Si145–F129"], "bonds_to_break": ["Si145–Br148"], "bonds_free_to_break_or_stay": ["F129–Mg20", "F129–Mg22"]}, "outcome": "Two saddles were found on the path. Off this path, a larger rise is the leaving molecule's desorption (with any later settling of the surface), after the exchange, from the most strongly bound state that a separate search found.", "values": [{"quantity": "barrier", "definition": "The energy of saddle 1 less that of the adsorbed complex. It's the path's largest rise from a minimum to a later saddle. The path itself starts 0.10 eV above the latter, and no barrier between those two was calculated.", "eV": {"r²SCAN+rVV10": 0.68, "HSE06-D3(BJ)": 0.7, "rev-vdW-DF2": 0.65, "RPBE": 0.8, "ωB97M-V": 0.66}, "agreement": "The slab's 4 methods with dispersion span 0.05 eV, or 7% of r²SCAN+rVV10's value.", "zero_point_term_to_add_eV": {"r²SCAN+rVV10": -0.02}}, {"quantity": "saddle's energy from the gas", "definition": "The energy of saddle 1 less that of the reactants apart. It's negative where the saddle lies below the gas's level.", "eV": {"r²SCAN+rVV10": -0.09, "HSE06-D3(BJ)": -0.22, "rev-vdW-DF2": 0.05, "RPBE": 1.05, "ωB97M-V": -0.1}, "agreement": "The slab's 4 methods with dispersion disagree on the sign, and span 0.27 eV. RPBE, without dispersion, has the opposite sign to r²SCAN+rVV10."}, {"quantity": "reverse barrier", "definition": "The energy of saddle 1 less that of the path's end. It's the largest such rise on the way back from the path's end.", "eV": {"r²SCAN+rVV10": 0.52, "HSE06-D3(BJ)": 0.53, "rev-vdW-DF2": 0.35, "RPBE": 0.23, "ωB97M-V": 0.54}, "agreement": "The slab's 4 methods with dispersion span 0.19 eV, or 37% of r²SCAN+rVV10's value.", "zero_point_term_to_add_eV": {"r²SCAN+rVV10": -0.02}}, {"quantity": "largest rise", "definition": "Each method's own largest rise from one state to a later one, between the reactants and the products, among the path's states that it calculated. In r²SCAN+rVV10 it's from the adsorbed complex to saddle 1.", "eV": {"r²SCAN+rVV10": 0.68, "HSE06-D3(BJ)": 0.73, "rev-vdW-DF2": 0.65, "RPBE": 1.05, "ωB97M-V": 0.66}, "agreement": "The slab's 4 methods with dispersion span 0.08 eV, or 12% of r²SCAN+rVV10's value.", "zero_point_term_to_add_eV": {"r²SCAN+rVV10": -0.02}}, {"quantity": "adsorption energy", "definition": "The energy of the adsorbed complex less that of the reactants apart. It's negative where the gas binds, before it reacts. Only places near the reacting sites were searched.", "eV": {"r²SCAN+rVV10": -0.77, "HSE06-D3(BJ)": -0.92, "rev-vdW-DF2": -0.6, "RPBE": 0.25, "ωB97M-V": -0.76}, "agreement": "The slab's 4 methods with dispersion agree on the sign, and span 0.32 eV, or 42% of r²SCAN+rVV10's value. RPBE, without dispersion, has the opposite sign to r²SCAN+rVV10."}, {"quantity": "reaction energy", "definition": "The energy of the products apart less that of the reactants apart. It's negative where the step releases energy. The surface after was relaxed from this path's end, and may not be in its lowest form.", "eV": {"r²SCAN+rVV10": -0.16, "HSE06-D3(BJ)": -0.19, "rev-vdW-DF2": 0.0, "RPBE": 0.16, "ωB97M-V": -0.18}, "agreement": "The slab's 4 methods with dispersion span 0.19 eV, or 119% of r²SCAN+rVV10's value. RPBE, without dispersion, has the opposite sign to r²SCAN+rVV10."}, {"quantity": "reaction energy before anything leaves", "definition": "The energy of the path's end less that of the reactants apart.", "eV": {"r²SCAN+rVV10": -0.61, "HSE06-D3(BJ)": -0.75, "rev-vdW-DF2": -0.3, "RPBE": 0.82, "ωB97M-V": -0.64}, "agreement": "The slab's 4 methods with dispersion agree on the sign, and span 0.45 eV, or 74% of r²SCAN+rVV10's value. RPBE, without dispersion, has the opposite sign to r²SCAN+rVV10."}, {"quantity": "desorption energy of what leaves", "definition": "The energy of the products apart less that of the path's end. It includes the surface's relaxation afterwards, and no barrier to it was searched for.", "eV": {"r²SCAN+rVV10": 0.46, "HSE06-D3(BJ)": 0.56, "rev-vdW-DF2": 0.3, "RPBE": -0.66, "ωB97M-V": 0.46}, "agreement": "The slab's 4 methods with dispersion agree on the sign, and span 0.26 eV, or 57% of r²SCAN+rVV10's value. RPBE, without dispersion, has the opposite sign to r²SCAN+rVV10."}, {"quantity": "energy of the deepest bound state that a separate search found", "definition": "From the reactants apart. The potential proposed it, and DFT relaxed it. The way into it wasn't calculated. In it the exchange is done, and the molecule that is to leave is still adsorbed. It has the bonds Mg20–Br148 2.58, Mg22–Br148 2.57, Mg27–Br147 2.92, Mg48–F129 2.08, F129–Si145 1.61, Si145–Br146 2.16, Si145–Br147 2.21 and Si145–Br149 2.15 Å.", "eV": {"r²SCAN+rVV10": -1.17, "HSE06-D3(BJ)": -1.31, "rev-vdW-DF2": -0.83, "RPBE": 0.16, "ωB97M-V": -1.18}, "agreement": "The slab's 4 methods with dispersion agree on the sign, and span 0.48 eV, or 41% of r²SCAN+rVV10's value. RPBE, without dispersion, has the opposite sign to r²SCAN+rVV10."}, {"quantity": "rise from that state", "definition": "The energy of the leaving gas and the surface after the step, less that state's. It is the leaving molecule's desorption (with any later settling of the surface), after the exchange, from the most strongly bound state that a separate search found. It matters only if the molecule reaches that state. The other values count from the path's own states.", "eV": {"r²SCAN+rVV10": 1.01, "HSE06-D3(BJ)": 1.12, "rev-vdW-DF2": 0.83, "RPBE": 0.0, "ωB97M-V": 1.0}, "agreement": "The slab's 4 methods with dispersion span 0.29 eV, or 29% of r²SCAN+rVV10's value."}], "notes": ["Once the gas had left, the ligand moved to another atom, from Mg47 to Mg20 and Mg22.", "No rate is given, since the barrier or the vibrations that were calculated don't support one."], "states": {"about": "All of these are r²SCAN+rVV10's, unless a key names another method. An atom's number is its place in the cell, and a bonded neighbour is any atom within about 1.3 times the sum of the covalent radii, which at a saddle can be a mere contact. Energies count from the surface before the step, with any arriving gas far away. An imaginary wavenumber is from DFT's curvature along a direction that the optimiser's model gave, so its size is a lower limit. A slab's gap and edges are those of the whole thin slab at its k-points, surface states and underside included, so they aren't the material's own. Where a molecule has no bound empty level, its LUMO is a state of its box. The dipole is the whole cell's, and is positive where its positive end is on top.", "in_order": [{"state": "the surface before the step", "is": "a minimum", "lengths_Å": {"F129–Mg20": 1.9, "F129–Mg22": 1.9}, "bonded_neighbours_Å": {"Mg20": "F136 1.90, F129 1.90, F94 2.03, F128 2.03, F127 2.08, F95 2.08", "Mg22": "F129 1.90, F130 1.90, F97 2.03, F96 2.03, F98 2.08, F95 2.08", "Mg47": "F111 1.91, F96 1.96, F128 1.96, F121 1.96, F118 1.96", "F129": "Mg22 1.90, Mg20 1.90"}, "bader_charges_e": {"Mg20": 1.79, "Mg22": 1.79, "Mg47": 1.8, "F129": -0.89}, "gap_eV": {"r²SCAN+rVV10": 6.8, "HSE06-D3(BJ)": 8.13}, "band_edges_from_the_vacuum_eV": {"r²SCAN+rVV10": {"highest_filled": -9.2, "lowest_empty": -2.39}, "HSE06-D3(BJ)": {"highest_filled": -10.34, "lowest_empty": -2.21}}, "dipole_e_Å": 0.0}, {"state": "the arriving gas", "is": "a molecule of SiBr₄", "lengths_Å": {"Si145–Br148": 2.19}, "bonded_neighbours_Å": {"Si145": "Br148 2.19, Br147 2.19, Br146 2.19, Br149 2.19", "Br148": "Si145 2.19"}, "bader_charges_e": {"Si145": 2.72, "Br148": -0.68}, "homo_lumo_gap_eV": {"r²SCAN+rVV10": 5.37, "HSE06-D3(BJ)": 6.11}}, {"state": "the adsorbed complex", "is": "a minimum off the path, the lowest that was found with the gas whole, which may lie at another site", "energy_eV": -0.77, "lengths_Å": {"Si145–Br148": 2.16, "Br149–Mg46": 2.91, "Br147–Mg47": 2.91}, "bonded_neighbours_Å": {"Mg46": "F107 1.94, F118 1.96, F128 1.97, F103 1.98, F126 1.98, Br149 2.91", "Mg47": "F111 1.94, F128 1.96, F118 1.96, F121 1.98, F96 1.98, Br147 2.91", "Si145": "Br148 2.16, Br146 2.18, Br147 2.22, Br149 2.22", "Br147": "Si145 2.22, Mg47 2.91", "Br148": "Si145 2.16", "Br149": "Si145 2.22, Mg46 2.91"}, "bader_charges_e": {"Mg46": 1.79, "Mg47": 1.79, "Si145": 2.72, "Br147": -0.68, "Br148": -0.64, "Br149": -0.68, "sum over the atoms from the gas": 0.06}, "gap_eV": {"r²SCAN+rVV10": 5.06, "HSE06-D3(BJ)": 5.86}, "dipole_e_Å": 0.5, "other_bonds_since_the_reactants": "Mg46–Br149 and Mg47–Br147 formed"}, {"state": "the path's start", "is": "a minimum", "energy_eV": -0.67, "lengths_Å": {"Br148–Mg47": 2.93, "Si145–F129": 3.74, "Si145–Br148": 2.24, "F129–Mg20": 1.9, "F129–Mg22": 1.9}}, {"state": "saddle 1", "is": "a saddle", "energy_eV": -0.09, "lengths_Å": {"Br148–Mg47": 2.96, "Si145–F129": 2.25, "Si145–Br148": 2.32, "F129–Mg20": 1.99, "F129–Mg22": 2.01}, "angles_deg": {"Si145–Br148–Mg47": 119, "Br148–Si145–F129": 79, "Mg20–F129–Si145": 138, "Mg22–F129–Si145": 120}, "imaginary_wavenumber_per_cm": 75, "bonded_neighbours_Å": {"Mg20": "F136 1.89, F129 1.99, F128 2.00, F94 2.01, F95 2.03, F127 2.04", "Mg22": "F130 1.90, F96 1.98, F97 2.00, F129 2.01, F95 2.02, F98 2.02", "Mg47": "F111 1.96, F121 1.97, F128 1.97, F118 1.98, F96 1.98, Br148 2.96", "F129": "Mg20 1.99, Mg22 2.01, Si145 2.25", "Si145": "Br149 2.18, Br146 2.23, Br147 2.26, Br148 2.32, F129 2.25", "Br148": "Si145 2.32, Mg47 2.96"}, "bader_charges_e": {"Mg20": 1.79, "Mg22": 1.79, "Mg47": 1.79, "F129": -0.89, "Si145": 2.66, "Br148": -0.67}, "gap_eV": {"r²SCAN+rVV10": 3.8, "HSE06-D3(BJ)": 4.59}, "dipole_e_Å": -0.11}, {"state": "intermediate 1", "is": "a minimum", "energy_eV": -0.61, "lengths_Å": {"Br148–Mg47": 2.76, "Si145–F129": 1.7, "Si145–Br148": 2.5, "F129–Mg20": 2.18, "F129–Mg22": 2.2}, "other_bonds_since_the_reactants": "Mg42–Br147 formed"}, {"state": "saddle 2", "is": "a saddle", "energy_eV": -0.55, "lengths_Å": {"Br148–Mg47": 2.58, "Si145–F129": 1.66, "Si145–Br148": 2.99, "F129–Mg20": 2.25, "F129–Mg22": 2.25}, "angles_deg": {"Si145–Br148–Mg47": 111, "Br148–Si145–F129": 74, "Mg20–F129–Si145": 133, "Mg22–F129–Si145": 133}, "imaginary_wavenumber_per_cm": 73, "bonded_neighbours_Å": {"Mg20": "F136 1.88, F128 1.95, F127 1.95, F94 1.98, F95 1.99, F129 2.25", "Mg22": "F130 1.88, F98 1.95, F96 1.95, F97 1.98, F95 1.99, F129 2.25", "Mg47": "F121 1.99, F118 1.99, F128 2.03, F96 2.03, F111 2.04, Br148 2.58", "F129": "Si145 1.66, Mg20 2.25, Mg22 2.25", "Si145": "F129 1.66, Br146 2.16, Br149 2.16, Br147 2.33", "Br148": "Mg47 2.58"}, "bader_charges_e": {"Mg20": 1.79, "Mg22": 1.79, "Mg47": 1.78, "F129": -0.93, "Si145": 2.82, "Br148": -0.74}, "gap_eV": {"r²SCAN+rVV10": 3.92, "HSE06-D3(BJ)": 4.65}, "dipole_e_Å": 0.03, "other_bonds_since_the_reactants": "Mg42–Br147 formed"}, {"state": "the path's end", "is": "a minimum", "energy_eV": -0.61, "lengths_Å": {"Br148–Mg47": 2.5, "Si145–F129": 1.64, "Si145–Br148": 3.69, "F129–Mg20": 2.35, "F129–Mg22": 2.35}, "bonded_neighbours_Å": {"Mg20": "F136 1.88, F128 1.95, F127 1.96, F95 1.98, F94 2.00, F129 2.35", "Mg22": "F130 1.88, F96 1.95, F98 1.96, F95 1.98, F97 2.00, F129 2.35", "Mg47": "F121 1.99, F118 1.99, F128 2.04, F96 2.04, F111 2.05, Br148 2.50", "F129": "Si145 1.64, Mg20 2.35, Mg22 2.35", "Si145": "F129 1.64, Br146 2.15, Br149 2.15, Br147 2.25", "Br148": "Mg47 2.50"}, "bader_charges_e": {"Mg20": 1.79, "Mg22": 1.79, "Mg47": 1.77, "F129": -0.91, "Si145": 2.9, "Br148": -0.82}, "gap_eV": {"r²SCAN+rVV10": 3.58, "HSE06-D3(BJ)": 4.31}, "dipole_e_Å": 0.14, "other_bonds_since_the_reactants": "Mg42–Br147 formed"}, {"state": "the surface after the step", "is": "a minimum", "lengths_Å": {"Br148–Mg47": 3.9}, "bonded_neighbours_Å": {"Mg20": "F136 1.89, F94 2.02, F128 2.02, F127 2.05, F95 2.06, Br148 2.56", "Mg22": "F130 1.89, F97 2.02, F96 2.02, F98 2.05, F95 2.06, Br148 2.56", "Mg47": "F111 1.92, F118 1.96, F121 1.96, F128 1.97, F96 1.97", "Br148": "Mg20 2.56, Mg22 2.56"}, "bader_charges_e": {"Mg20": 1.78, "Mg22": 1.78, "Mg47": 1.8, "Br148": -0.82}, "gap_eV": {"r²SCAN+rVV10": 4.75, "HSE06-D3(BJ)": 5.48}, "band_edges_from_the_vacuum_eV": {"r²SCAN+rVV10": {"highest_filled": -7.38, "lowest_empty": -2.63}, "HSE06-D3(BJ)": {"highest_filled": -7.91, "lowest_empty": -2.43}}, "dipole_e_Å": -0.21, "other_bonds_since_the_reactants": "Mg20–Br148 and Mg22–Br148 formed"}, {"state": "the leaving gas", "is": "a molecule of SiBr₃F", "lengths_Å": {"Si145–F129": 1.58}, "bonded_neighbours_Å": {"F129": "Si145 1.58", "Si145": "F129 1.58, Br147 2.18, Br146 2.18, Br149 2.18"}, "bader_charges_e": {"F129": -0.86, "Si145": 2.94}, "homo_lumo_gap_eV": {"r²SCAN+rVV10": 5.86, "HSE06-D3(BJ)": 6.57}}]}, "structures": {"about": "Positions in Å of the reacting groups and the atoms that hold them, with the vacuum along +z. The minima and saddles are r²SCAN+rVV10's. The slab is periodic in its plane, so two bonded atoms may be printed a cell apart.", "the path's start": "Mg20 13.03 1.51 13.92; Mg22 13.04 4.56 13.93; Mg42 9.78 3.04 13.71; Mg47 16.29 3.04 13.80; F94 11.01 1.52 13.88; F95 13.04 3.04 12.52; F96 15.06 4.57 13.93; F97 11.01 4.55 13.88; F98 13.04 6.08 12.52; F111 16.25 3.04 11.85; F118 17.54 1.50 13.81; F121 17.54 4.57 13.81; F127 13.04 0.00 12.51; F128 15.06 1.50 13.93; F129 13.02 3.03 15.06; F130 12.98 6.08 15.06; F136 12.97 -0.01 15.06; Si145 15.26 3.01 18.06; Br146 16.12 3.01 20.07; Br147 14.10 4.82 17.72; Br148 17.01 3.02 16.65; Br149 14.10 1.21 17.71", "saddle 1": "Mg20 13.02 1.48 13.88; Mg22 13.02 4.58 13.79; Mg42 9.76 3.04 13.75; Mg47 16.23 3.05 13.79; F94 11.00 1.53 13.94; F95 12.98 3.00 12.53; F96 14.99 4.58 13.60; F97 11.02 4.55 13.78; F98 12.97 6.12 12.48; F111 16.30 3.02 11.84; F118 17.48 1.52 13.93; F121 17.47 4.57 13.93; F127 13.00 -0.02 12.49; F128 15.01 1.50 13.86; F129 13.12 3.06 15.09; F130 13.09 6.02 15.02; F136 13.00 -0.02 15.02; Si145 13.35 3.47 17.29; Br146 13.64 4.57 19.21; Br147 11.21 4.12 16.94; Br148 15.49 3.90 16.53; Br149 13.33 1.33 17.76", "saddle 2": "Mg20 13.02 1.40 13.68; Mg22 13.02 4.68 13.68; Mg42 9.76 3.04 13.81; Mg47 16.25 3.04 13.92; F94 11.04 1.50 13.79; F95 12.99 3.04 12.57; F96 14.97 4.60 13.71; F97 11.04 4.57 13.79; F98 12.99 6.18 12.44; F111 16.28 3.04 11.88; F118 17.50 1.50 13.88; F121 17.50 4.58 13.88; F127 12.99 -0.11 12.44; F128 14.97 1.48 13.71; F129 12.93 3.04 15.22; F130 13.00 6.03 14.99; F136 13.00 0.04 14.99; Si145 12.70 3.04 16.86; Br146 13.02 4.89 17.94; Br147 10.39 3.03 16.63; Br148 15.66 3.04 16.44; Br149 13.02 1.19 17.94", "the path's end": "Mg20 13.01 1.39 13.72; Mg22 13.01 4.68 13.72; Mg42 9.73 3.04 13.76; Mg47 16.26 3.04 13.94; F94 11.02 1.51 13.85; F95 12.97 3.04 12.61; F96 14.96 4.60 13.71; F97 11.02 4.56 13.85; F98 12.97 6.18 12.45; F111 16.28 3.04 11.88; F118 17.51 1.49 13.83; F121 17.52 4.59 13.83; F127 12.97 -0.10 12.45; F128 14.96 1.48 13.71; F129 12.75 3.04 15.37; F130 12.99 6.05 15.01; F136 12.99 0.02 15.01; Si145 12.21 3.04 16.92; Br146 12.76 4.85 17.93; Br147 9.98 3.03 16.62; Br148 15.86 3.04 16.40; Br149 12.77 1.23 17.93", "the deeper bound state": "Mg20 0.00 1.44 13.93; Mg22 0.01 4.64 13.92; Mg27 3.25 9.11 13.75; Mg47 3.24 3.03 13.71; Mg48 3.25 6.07 13.76; F94 -2.02 1.51 13.87; F95 -0.02 3.03 12.63; F96 2.00 4.55 13.80; F97 -2.01 4.57 13.88; F98 -0.04 6.10 12.50; F111 3.26 3.02 11.80; F118 4.47 1.52 13.92; F121 4.48 4.52 13.86; F127 0.00 -0.03 12.51; F128 2.01 1.49 13.85; F129 3.21 6.12 15.83; F130 0.04 6.16 15.05; F136 0.00 -0.08 15.06; Si145 3.19 6.94 17.23; Br146 4.99 6.39 18.28; Br147 3.22 9.07 16.67; Br148 0.04 3.05 15.94; Br149 1.36 6.42 18.24"}, "run_times": ["search for a molecule's low forms with the learned potential OrbMol-v2, 2 runs (5 atoms): 10 to 11 s each on 8 vCPUs (AMD EPYC, Intel Xeon).", "search for the step's paths with the learned potential PET-MAD and D3(BJ) (149 atoms): 5,242 s on 16 vCPUs (AMD EPYC).", "r²SCAN+rVV10 relaxation, with the learned potential PET-MAD choosing the steps, 13 runs (144 to 149 atoms): 34 to 487 s each on 16 vCPUs (AMD EPYC, Intel Xeon).", "r²SCAN+rVV10 single point, with a search for lower electronic states, 18 runs (144 to 149 atoms): 70 to 324 s each on 16 vCPUs (AMD EPYC, AMD EPYC 9755, Intel Xeon, Intel Xeon 6975P-C).", "r²SCAN+rVV10 relaxation of a molecule in the DFT code, with the learned potential PET-MAD choosing the steps, 3 runs (5 atoms): 20 to 26 s each on 8 vCPUs (AMD EPYC, Intel Xeon).", "r²SCAN+rVV10 single point of a molecule in the DFT code, with a search for lower electronic states, 5 runs (5 atoms): 25 to 41 s each on 8 vCPUs (AMD EPYC, Intel Xeon).", "r²SCAN+rVV10 search for saddles and their ends in the DFT code, with the learned potential PET-MAD choosing the steps (149 atoms): 1,898 s on 16 vCPUs (Intel Xeon).", "rev-vdW-DF2 single point of a molecule in the DFT code, with a search for lower electronic states, 4 runs (5 atoms): 20 to 42 s each on 8 vCPUs (AMD EPYC, Intel Xeon).", "RPBE single point of a molecule in the DFT code, with a search for lower electronic states, 4 runs (5 atoms): 10 to 19 s each on 8 vCPUs (AMD EPYC, Intel Xeon).", "HSE06-D3(BJ) single point of a molecule in the DFT code, with a search for lower electronic states, 2 runs (5 atoms): 20 to 27 s each on 8 vCPUs (AMD EPYC, Intel Xeon).", "ωB97M-V single point of a molecule in the DFT code, with a search for lower electronic states, 2 runs (5 atoms): 99 to 120 s each on 8 vCPUs (Intel Xeon).", "rev-vdW-DF2 single point, with a search for lower electronic states, 4 runs (144 to 149 atoms): 40 to 154 s each on 16 vCPUs (AMD EPYC, Intel Xeon, Intel Xeon 6975P-C).", "RPBE single point, with a search for lower electronic states, 4 runs (144 to 149 atoms): 31 to 103 s each on 16 vCPUs (AMD EPYC, Intel Xeon).", "HSE06-D3(BJ) single point, with a search for lower electronic states, 2 runs (144 atoms): 545 to 653 s each on 16 vCPUs (Intel Xeon).", "ωB97M-V single point, with a search for lower electronic states, 2 runs (144 atoms): 1,499 to 1,637 s each on 16 vCPUs (Intel Xeon).", "rev-vdW-DF2 single points on 5 structures in the DFT code, with a search for lower electronic states (149 atoms): 387 s on 16 vCPUs (Intel Xeon).", "RPBE single points on 5 structures in the DFT code, with a search for lower electronic states (149 atoms): 638 s on 16 vCPUs (Intel Xeon).", "HSE06-D3(BJ) single points on 5 structures in the DFT code, with a search for lower electronic states (149 atoms): 77 s on one H100.", "ωB97M-V single points on 5 structures in the DFT code, with a search for lower electronic states (149 atoms): 163 s on one H100.", "r²SCAN+rVV10 force constants by finite differences in the DFT code, 6 runs (144 to 149 atoms): 243 to 1,417 s each on 16 vCPUs (AMD EPYC, AMD EPYC 9755, Intel Xeon).", "r²SCAN+rVV10 force constants by finite differences in the DFT code, 2 runs (5 atoms): 43 to 63 s each on 8 vCPUs (AMD EPYC, Intel Xeon).", "search for bound states with the learned potential PET-MAD and D3(BJ) (149 atoms): 278 s on 16 vCPUs (Intel Xeon).", "HSE06-D3(BJ) single point, with a search for lower electronic states, 2 runs (144 to 149 atoms): 17 to 21 s each on one H100.", "ωB97M-V single point, with a search for lower electronic states (149 atoms): 37 s on one H100.", "ωB97M-V single point, with a search for lower electronic states (144 atoms): 32 s on one H200.", "search for low forms with the learned potential PET-MAD and D3(BJ) (144 atoms): 1,607 s on 16 vCPUs (AMD EPYC).", "r²SCAN+rVV10 relaxation of a molecule in the DFT code, with the learned potential OrbMol-v2 choosing the steps, 2 runs (5 atoms): 16 to 17 s each on 16 vCPUs (AMD EPYC).", "HSE06-D3(BJ) single point of a molecule in the DFT code, with a search for lower electronic states, 2 runs (5 atoms): 11 s each on one H200.", "ωB97M-V single point of a molecule in the DFT code, with a search for lower electronic states (5 atoms): 17 s on one H100.", "ωB97M-V single point of a molecule in the DFT code, with a search for lower electronic states (5 atoms): 17 s on one H200."]}